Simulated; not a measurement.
{"material": "amorphous Al₁O₁.₂₉N₀.₁₄ on GaN", "family": "amorphous insulators on GaN and silicon carbide", "design": {"channel": "GaN", "host": "Al", "guest": null, "share": 0.4, "nitrogen": 0.1}, "what": "one periodic stack of amorphous Al₁O₁.₂₉N₀.₁₄ and GaN(0001), with two interfaces", "formula": "Al55Ga120H18N129O78", "method": "Quenched from the melt with the learned potential PET-MAD, and partly relaxed in r²SCAN with the channel's inner planes held. The barriers use this stack's line-up, HSE06 edges for the channel, and dielectric-dependent PBE0 edges for the vibrating glass. The channel is two mirrored halves, whose backs are capped with hydrogen and face each other across a gap.", "check_against_measurements": {"summary": "Barriers for holes were compared with 18 photoemission values from three groups, mostly of simple oxides on GaN. A change of insulator within one group's values was 0.63 eV off, against 1.03 eV for predicting no change, but among the metal oxides alone it was hardly better than predicting no change. Barriers for electrons failed the same check (1.6 eV off, no better than no change), and oxynitrides, the interface's own dipole and the other properties are unchecked.", "properties": {"barrier for holes": {"bar": "missed, with an error in a change of 0.63 eV, where 0.5 was allowed and predicting no change gives 1.03", "least_change_taken_as_resolved": "0.65 eV"}}, "failed": {"barrier for electrons": "an error in a change of 1.63 eV, against a bar of 0.50 and 1.60 for predicting no change"}}, "known_limit": "Against 12 measured cases on GaN and SiC, ten of this method's conduction edges were within about 0.8 eV, as often high as low. MgO's was about 3 eV too low, and that of an oxide of Al and Ti 1.5 eV too high. So a change in the barrier for electrons between insulators was no better than predicting none.", "caveats": ["By our own rule, a cell is partly crystallised if its cations' strongest Bragg peak is over half a perfect crystal's. Glassy ones have 0.15 to 0.4 of it, and some lie between.", "The hybrid's gaps of these glasses can miss those of real films by about 2 eV either way. Silica's is 9.9 eV against a measured 8.9 (Afanas'ev and Stesmans, 2000), and MgO's barriers on GaN are 2.3 eV for holes and 0.1 for electrons, against a measured 1.2 and 2.8 (Supardan and colleagues, 2019)."], "against_photoemission": "This very pair wasn't compared. In the check's Al₂O₃ on GaN, the insulator's conduction edge over the channel's valence edge is 0.13 eV above the median of 3 series of measurements (whose values span 0.8 eV), and the barrier for holes is within 0.1 eV of the median of 2 series of measurements (whose values span 0.8 eV). Nitrogen moves the valence edge, and this design may miss by another amount.", "quench_ps": 13.8, "partly_crystallised": false, "strongest_bragg_peak_of_the_cations": 0.24, "barriers_ev": {"electrons": 2.468, "holes": 0.859}, "r2scan_gap_at_one_k_point_ev": 0.499, "largest_force_left_ev_angstrom": 0.05, "structure_from_learned_potential": {"lattice_angstrom": [[9.567, 5.524, 0.0], [-9.567, 5.524, 0.0], [0.0, 0.0, 45.663]], "sites_fractional": [["Ga", 0.9963, 0.4958, 0.614], ["Ga", 0.1511, 0.8256, 0.6161], ["Ga", 0.9889, 0.9913, 0.6123], ["Ga", 0.1662, 0.3365, 0.6144], ["Ga", 0.3334, 0.6686, 0.6119], ["Ga", 0.3271, 0.1643, 0.6174], ["Ga", 0.5006, 0.4994, 0.6118], ["Ga", 0.6702, 0.8388, 0.6158], ["Ga", 0.4956, 0.9991, 0.6119], ["Ga", 0.6646, 0.3299, 0.6145], ["Ga", 0.8331, 0.6683, 0.6168], ["Ga", 0.8368, 0.1667, 0.6149], ["N", 0.1654, 0.6675, 0.6009], ["N", 0.3235, 0.9962, 0.6021], ["N", 0.1622, 0.1648, 0.6028], ["N", 0.3329, 0.4996, 0.5999], ["N", 0.501, 0.8351, 0.5998], ["N", 0.4946, 0.3277, 0.6008], ["N", 0.6668, 0.6698, 0.6016], ["N", 0.8285, 0.0012, 0.5987], ["N", 0.6673, 0.1658, 0.6013], ["N", 0.8282, 0.4974, 0.6003], ["N", 0.9945, 0.828, 0.5983], ["N", 0.0006, 0.3322, 0.5999], ["Ga", 0.1659, 0.6673, 0.5578], ["Ga", 0.3305, 0.9991, 0.5583], ["Ga", 0.1664, 0.1664, 0.5583], ["Ga", 0.333, 0.4996, 0.5569], ["Ga", 0.5013, 0.8337, 0.5572], ["Ga", 0.4993, 0.3317, 0.5576], ["Ga", 0.6686, 0.6685, 0.5581], ["Ga", 0.8322, 0.0001, 0.557], ["Ga", 0.668, 0.1673, 0.5577], ["Ga", 0.8326, 0.5002, 0.5579], ["Ga", 0.9991, 0.8317, 0.5569], ["Ga", 0.9998, 0.3331, 0.5574], ["N", 0.0, 0.5, 0.5436], ["N", 0.1667, 0.8333, 0.5436], ["N", 0.0, 0.0, 0.5436], ["N", 0.1667, 0.3333, 0.5436], ["N", 0.3333, 0.6667, 0.5436], ["N", 0.3333, 0.1667, 0.5436], ["N", 0.5, 0.5, 0.5436], ["N", 0.6667, 0.8333, 0.5436], ["N", 0.5, 0.0, 0.5436], ["N", 0.6667, 0.3333, 0.5436], ["N", 0.8333, 0.6667, 0.5436], ["N", 0.8333, 0.1667, 0.5436], ["Ga", 0.0, 0.5, 0.5007], ["Ga", 0.1667, 0.8333, 0.5007], ["Ga", 0.0, 0.0, 0.5007], ["Ga", 0.1667, 0.3333, 0.5007], ["Ga", 0.3333, 0.6667, 0.5007], ["Ga", 0.3333, 0.1667, 0.5007], ["Ga", 0.5, 0.5, 0.5007], ["Ga", 0.6667, 0.8333, 0.5007], ["Ga", 0.5, 0.0, 0.5007], ["Ga", 0.6667, 0.3333, 0.5007], ["Ga", 0.8333, 0.6667, 0.5007], ["Ga", 0.8333, 0.1667, 0.5007], ["N", 0.1667, 0.6667, 0.4867], ["N", 0.3333, 1.0, 0.4867], ["N", 0.1667, 0.1667, 0.4867], ["N", 0.3333, 0.5, 0.4867], ["N", 0.5, 0.8333, 0.4867], ["N", 0.5, 0.3333, 0.4867], ["N", 0.6667, 0.6667, 0.4867], ["N", 0.8333, 1.0, 0.4867], ["N", 0.6667, 0.1667, 0.4867], ["N", 0.8333, 0.5, 0.4867], ["N", 0.0, 0.8333, 0.4867], ["N", 1.0, 0.3333, 0.4867], ["Ga", 0.1667, 0.6667, 0.4438], ["Ga", 0.3333, 1.0, 0.4438], ["Ga", 0.1667, 0.1667, 0.4438], ["Ga", 0.3333, 0.5, 0.4438], ["Ga", 0.5, 0.8333, 0.4438], ["Ga", 0.5, 0.3333, 0.4438], ["Ga", 0.6667, 0.6667, 0.4438], ["Ga", 0.8333, 1.0, 0.4438], ["Ga", 0.6667, 0.1667, 0.4438], ["Ga", 0.8333, 0.5, 0.4438], ["Ga", 0.0, 0.8333, 0.4438], ["Ga", 1.0, 0.3333, 0.4438], ["N", 0.0, 0.5, 0.4298], ["N", 0.1667, 0.8333, 0.4298], ["N", 0.0, 0.0, 0.4298], ["N", 0.1667, 0.3333, 0.4298], ["N", 0.3333, 0.6667, 0.4298], ["N", 0.3333, 0.1667, 0.4298], ["N", 0.5, 0.5, 0.4298], ["N", 0.6667, 0.8333, 0.4298], ["N", 0.5, 0.0, 0.4298], ["N", 0.6667, 0.3333, 0.4298], ["N", 0.8333, 0.6667, 0.4298], ["N", 0.8333, 0.1667, 0.4298], ["Ga", 0.0, 0.5, 0.3869], ["Ga", 0.1667, 0.8333, 0.3869], ["Ga", 0.0, 0.0, 0.3869], ["Ga", 0.1667, 0.3333, 0.3869], ["Ga", 0.3333, 0.6667, 0.3869], ["Ga", 0.3333, 0.1667, 0.3869], ["Ga", 0.5, 0.5, 0.3869], ["Ga", 0.6667, 0.8333, 0.3869], ["Ga", 0.5, 0.0, 0.3869], ["Ga", 0.6667, 0.3333, 0.3869], ["Ga", 0.8333, 0.6667, 0.3869], ["Ga", 0.8333, 0.1667, 0.3869], ["N", 0.1667, 0.6667, 0.3729], ["N", 0.3333, 1.0, 0.3729], ["N", 0.1667, 0.1667, 0.3729], ["N", 0.3333, 0.5, 0.3729], ["N", 0.5, 0.8333, 0.3729], ["N", 0.5, 0.3333, 0.3729], ["N", 0.6667, 0.6667, 0.3729], ["N", 0.8333, 1.0, 0.3729], ["N", 0.6667, 0.1667, 0.3729], ["N", 0.8333, 0.5, 0.3729], ["N", 0.0, 0.8333, 0.3729], ["N", 1.0, 0.3333, 0.3729], ["H", 0.3333, 1.0, 0.3506], ["H", 0.1667, 0.1667, 0.3506], ["H", 0.3333, 0.5, 0.3506], ["H", 0.5, 0.8333, 0.3506], ["H", 0.6667, 0.6667, 0.3506], ["H", 0.6667, 0.1667, 0.3506], ["H", 0.8333, 0.5, 0.3506], ["H", 0.0, 0.8333, 0.3506], ["H", 1.0, 0.3333, 0.3506], ["Ga", 0.0052, 0.4969, 0.0016], ["Ga", 0.1688, 0.834, 0.0006], ["Ga", 0.0062, 0.004, 0.0003], ["Ga", 0.1713, 0.3317, 0.0034], ["Ga", 0.3407, 0.6652, 0.9998], ["Ga", 0.3349, 0.1614, 0.001], ["Ga", 0.5078, 0.5002, 0.0002], ["Ga", 0.6715, 0.8339, 0.0001], ["Ga", 0.5049, 0.0002, 0.0007], ["Ga", 0.67, 0.3367, 0.9996], ["Ga", 0.8402, 0.6745, 0.9988], ["Ga", 0.8322, 0.1636, 0.0001], ["N", 0.1721, 0.6661, 0.0128], ["N", 0.3368, 0.9975, 0.0145], ["N", 0.1726, 0.1661, 0.0152], ["N", 0.3404, 0.5003, 0.0148], ["N", 0.5026, 0.8324, 0.0141], ["N", 0.5018, 0.3308, 0.0132], ["N", 0.6722, 0.6671, 0.0145], ["N", 0.8373, 0.0016, 0.0141], ["N", 0.6689, 0.1699, 0.0142], ["N", 0.8392, 0.5041, 0.0128], ["N", 0.006, 0.8375, 0.0147], ["N", 0.0005, 0.3283, 0.015], ["Ga", 0.168, 0.667, 0.0567], ["Ga", 0.3338, 0.9995, 0.0572], ["Ga", 0.1671, 0.1658, 0.0576], ["Ga", 0.335, 0.5007, 0.0573], ["Ga", 0.5004, 0.8331, 0.0569], ["Ga", 0.5003, 0.3332, 0.0568], ["Ga", 0.6678, 0.6671, 0.0568], ["Ga", 0.8339, 0.0003, 0.0568], ["Ga", 0.667, 0.1673, 0.0569], ["Ga", 0.8339, 0.5011, 0.0564], ["Ga", 0.0005, 0.8338, 0.057], ["Ga", 0.9992, 0.3319, 0.0575], ["N", 0.0, 0.5, 0.0709], ["N", 0.1667, 0.8333, 0.0709], ["N", 0.0, 0.0, 0.0709], ["N", 0.1667, 0.3333, 0.0709], ["N", 0.3333, 0.6667, 0.0709], ["N", 0.3333, 0.1667, 0.0709], ["N", 0.5, 0.5, 0.0709], ["N", 0.6667, 0.8333, 0.0709], ["N", 0.5, 0.0, 0.0709], ["N", 0.6667, 0.3333, 0.0709], ["N", 0.8333, 0.6667, 0.0709], ["N", 0.8333, 0.1667, 0.0709], ["Ga", 0.0, 0.5, 0.1138], ["Ga", 0.1667, 0.8333, 0.1138], ["Ga", 0.0, 0.0, 0.1138], ["Ga", 0.1667, 0.3333, 0.1138], ["Ga", 0.3333, 0.6667, 0.1138], ["Ga", 0.3333, 0.1667, 0.1138], ["Ga", 0.5, 0.5, 0.1138], ["Ga", 0.6667, 0.8333, 0.1138], ["Ga", 0.5, 0.0, 0.1138], ["Ga", 0.6667, 0.3333, 0.1138], ["Ga", 0.8333, 0.6667, 0.1138], ["Ga", 0.8333, 0.1667, 0.1138], ["N", 0.1667, 0.6667, 0.1278], ["N", 0.3333, 1.0, 0.1278], ["N", 0.1667, 0.1667, 0.1278], ["N", 0.3333, 0.5, 0.1278], ["N", 0.5, 0.8333, 0.1278], ["N", 0.5, 0.3333, 0.1278], ["N", 0.6667, 0.6667, 0.1278], ["N", 0.8333, 1.0, 0.1278], ["N", 0.6667, 0.1667, 0.1278], ["N", 0.8333, 0.5, 0.1278], ["N", 0.0, 0.8333, 0.1278], ["N", 1.0, 0.3333, 0.1278], ["Ga", 0.1667, 0.6667, 0.1706], ["Ga", 0.3333, 1.0, 0.1706], ["Ga", 0.1667, 0.1667, 0.1706], ["Ga", 0.3333, 0.5, 0.1706], ["Ga", 0.5, 0.8333, 0.1706], ["Ga", 0.5, 0.3333, 0.1706], ["Ga", 0.6667, 0.6667, 0.1706], ["Ga", 0.8333, 1.0, 0.1706], ["Ga", 0.6667, 0.1667, 0.1706], ["Ga", 0.8333, 0.5, 0.1706], ["Ga", 0.0, 0.8333, 0.1706], ["Ga", 1.0, 0.3333, 0.1706], ["N", 0.0, 0.5, 0.1846], ["N", 0.1667, 0.8333, 0.1846], ["N", 0.0, 0.0, 0.1846], ["N", 0.1667, 0.3333, 0.1846], ["N", 0.3333, 0.6667, 0.1846], ["N", 0.3333, 0.1667, 0.1846], ["N", 0.5, 0.5, 0.1846], ["N", 0.6667, 0.8333, 0.1846], ["N", 0.5, 0.0, 0.1846], ["N", 0.6667, 0.3333, 0.1846], ["N", 0.8333, 0.6667, 0.1846], ["N", 0.8333, 0.1667, 0.1846], ["Ga", 0.0, 0.5, 0.2275], ["Ga", 0.1667, 0.8333, 0.2275], ["Ga", 0.0, 0.0, 0.2275], ["Ga", 0.1667, 0.3333, 0.2275], ["Ga", 0.3333, 0.6667, 0.2275], ["Ga", 0.3333, 0.1667, 0.2275], ["Ga", 0.5, 0.5, 0.2275], ["Ga", 0.6667, 0.8333, 0.2275], ["Ga", 0.5, 0.0, 0.2275], ["Ga", 0.6667, 0.3333, 0.2275], ["Ga", 0.8333, 0.6667, 0.2275], ["Ga", 0.8333, 0.1667, 0.2275], ["N", 0.1667, 0.6667, 0.2415], ["N", 0.3333, 1.0, 0.2415], ["N", 0.1667, 0.1667, 0.2415], ["N", 0.3333, 0.5, 0.2415], ["N", 0.5, 0.8333, 0.2415], ["N", 0.5, 0.3333, 0.2415], ["N", 0.6667, 0.6667, 0.2415], ["N", 0.8333, 1.0, 0.2415], ["N", 0.6667, 0.1667, 0.2415], ["N", 0.8333, 0.5, 0.2415], ["N", 0.0, 0.8333, 0.2415], ["N", 1.0, 0.3333, 0.2415], ["H", 0.3333, 1.0, 0.2639], ["H", 0.1667, 0.1667, 0.2639], ["H", 0.3333, 0.5, 0.2639], ["H", 0.5, 0.8333, 0.2639], ["H", 0.6667, 0.6667, 0.2639], ["H", 0.6667, 0.1667, 0.2639], ["H", 0.8333, 0.5, 0.2639], ["H", 0.0, 0.8333, 0.2639], ["H", 1.0, 0.3333, 0.2639], ["O", 0.5238, 0.8185, 0.8597], ["Al", 0.0307, 0.5049, 0.7168], ["Al", 0.0349, 0.2579, 0.6752], ["N", 0.0532, 0.1045, 0.6811], ["O", 0.8528, 0.8491, 0.6987], ["Al", 0.3901, 0.8509, 0.7706], ["Al", 0.9401, 0.7188, 0.8183], ["Al", 0.4179, 0.1295, 0.8852], ["O", 0.4739, 0.4662, 0.8639], ["O", 0.881, 0.5166, 0.704], ["O", 0.1237, 0.0632, 0.7619], ["O", 0.7399, 0.1138, 0.8196], ["N", 0.0133, 0.7687, 0.8544], ["Al", 0.6378, 0.4692, 0.668], ["O", 0.963, 0.8537, 0.9137], ["Al", 0.3433, 0.9891, 0.9454], ["O", 0.3255, 0.2806, 0.8088], ["Al", 0.9326, 0.8464, 0.8749], ["Al", 0.2661, 0.2491, 0.7598], ["O", 0.7438, 0.7606, 0.8708], ["O", 0.9692, 0.3604, 0.8131], ["N", 0.5553, 0.0092, 0.7636], ["Al", 0.496, 0.849, 0.6678], ["O", 0.5719, 0.2681, 0.8127], ["Al", 0.8629, 0.8937, 0.9402], ["Al", 0.7805, 0.8879, 0.7281], ["O", 0.7903, 0.1638, 0.959], ["O", 0.8574, 0.1947, 0.7627], ["O", 0.0276, 0.5207, 0.8625], ["Al", 0.9629, 0.1056, 0.8915], ["O", 0.4356, 0.0644, 0.7065], ["O", 0.1828, 0.3312, 0.9629], ["Al", 0.3638, 0.4249, 0.8331], ["O", 0.3771, 0.3318, 0.922], ["O", 0.1588, 0.4521, 0.9088], ["Al", 0.4648, 0.706, 0.7265], ["O", 0.5433, 0.5181, 0.9595], ["O", 0.4315, 0.817, 0.7039], ["O", 0.6272, 0.739, 0.7404], ["Al", 0.6668, 0.4542, 0.7961], ["O", 0.1939, 0.3827, 0.6561], ["Al", 0.0942, 0.6945, 0.8768], ["Al", 0.4722, 0.7596, 0.8234], ["Al", 0.7342, 0.4243, 0.726], ["O", 0.9773, 0.768, 0.7549], ["O", 0.8287, 0.534, 0.8163], ["O", 0.4167, 0.4403, 0.7586], ["O", 0.371, 0.6782, 0.7594], ["O", 0.9022, 0.8999, 0.6462], ["O", 0.0605, 0.665, 0.9136], ["O", 0.8774, 0.8215, 0.803], ["Al", 0.518, 0.1242, 0.7414], ["O", 0.6601, 0.8772, 0.6565], ["O", 0.6008, 0.4429, 0.7058], ["O", 0.6171, 0.3032, 0.6561], ["O", 0.9398, 0.2291, 0.8696], ["O", 0.1252, 0.1942, 0.9096], ["O", 0.3453, 0.9789, 0.9072], ["O", 0.3454, 0.6235, 0.9586], ["Al", 0.9275, 0.1958, 0.8301], ["O", 0.2101, 0.324, 0.8546], ["Al", 0.7092, 0.0277, 0.7824], ["O", 0.8789, 0.7309, 0.9602], ["N", 0.1591, 0.9419, 0.7034], ["Al", 0.7214, 0.3699, 0.8913], ["O", 0.5587, 0.2515, 0.9069], ["O", 0.4063, 0.5508, 0.7043], ["O", 0.4042, 0.1746, 0.7626], ["O", 0.3362, 0.154, 0.6595], ["Al", 0.1623, 0.1404, 0.8398], ["O", 0.1398, 0.6659, 0.6976], ["O", 0.6899, 0.362, 0.958], ["O", 0.857, 0.3598, 0.9098], ["O", 0.0688, 0.7887, 0.6542], ["O", 0.6887, 0.5059, 0.9038], ["Al", 0.4499, 0.4314, 0.7218], ["Al", 0.6169, 0.5914, 0.8832], ["Al", 0.9087, 0.4525, 0.8336], ["Al", 0.2673, 0.8477, 0.7095], ["O", 0.4833, 0.9922, 0.6534], ["O", 0.2623, 0.0195, 0.8198], ["Al", 0.3935, 0.168, 0.8012], ["Al", 0.9796, 0.6157, 0.6716], ["O", 0.6902, 0.2447, 0.7234], ["Al", 0.557, 0.3903, 0.933], ["O", 0.1796, 0.8485, 0.9594], ["O", 0.3703, 0.5701, 0.8143], ["O", 0.4979, 0.9985, 0.9601], ["N", 0.0362, 0.5112, 0.756], ["Al", 0.0109, 0.394, 0.888], ["O", 0.3793, 0.6796, 0.6521], ["O", 0.547, 0.9127, 0.9092], ["O", 0.0108, 0.4576, 0.9612], ["O", 0.6217, 0.5832, 0.8004], ["O", 0.9915, 0.4857, 0.6529], ["O", 0.8752, 0.158, 0.6542], ["O", 0.368, 0.8288, 0.8096], ["Al", 0.2211, 0.1266, 0.692], ["O", 0.6198, 0.8409, 0.8004], ["O", 0.7757, 0.0284, 0.7088], ["O", 0.3048, 0.1731, 0.869], ["Al", 0.1777, 0.4761, 0.9456], ["Al", 0.4349, 0.9005, 0.8801], ["O", 0.3142, 0.1322, 0.9596], ["Al", 0.8201, 0.1927, 0.7245], ["O", 0.983, 0.3246, 0.7063], ["Al", 0.5234, 0.6627, 0.9458], ["O", 0.2679, 0.7975, 0.863], ["O", 0.8029, 0.5986, 0.6558], ["Al", 0.2289, 0.8469, 0.8273], ["N", 0.0231, 0.1239, 0.8139], ["Al", 0.328, 0.5169, 0.7763], ["Al", 0.6659, 0.9909, 0.9394], ["O", 0.0189, 0.0334, 0.96], ["Al", 0.0754, 0.687, 0.7651], ["O", 0.4976, 0.4927, 0.6537], ["Al", 0.8356, 0.3366, 0.9474], ["O", 0.5533, 0.6696, 0.9083], ["Al", 0.9768, 0.995, 0.7867], ["O", 0.0147, 0.0233, 0.8655], ["O", 0.5057, 0.0702, 0.8605], ["O", 0.0923, 0.7212, 0.804], ["Al", 0.8417, 0.9887, 0.6729], ["O", 0.702, 0.4376, 0.7612], ["Al", 0.0087, 0.8975, 0.6775], ["Al", 0.6366, 0.1798, 0.8351], ["N", 0.6715, 0.837, 0.959], ["Al", 0.1961, 0.1938, 0.9439], ["Al", 0.7035, 0.7529, 0.7855], ["Al", 0.6481, 0.8432, 0.8895], ["O", 0.171, 0.3537, 0.7704], ["Al", 0.4823, 0.1364, 0.6714], ["Al", 0.1264, 0.9204, 0.7431], ["N", 0.2445, 0.8433, 0.7504], ["O", 0.302, 0.2625, 0.7184], ["Al", 0.0223, 0.7631, 0.9364], ["N", 0.8054, 0.9847, 0.9119], ["Al", 0.3605, 0.5227, 0.6667], ["Al", 0.0086, 0.3547, 0.7745], ["O", 0.7551, 0.3331, 0.8555], ["O", 0.8208, 0.9458, 0.7654], ["Al", 0.2877, 0.3093, 0.8881]]}, "structure_after_r2scan": {"lattice_angstrom": [[9.567, 5.524, 0.0], [-9.567, 5.524, 0.0], [0.0, 0.0, 45.663]], "sites_fractional": [["Ga", 0.9958, 0.4969, 0.6139], ["Ga", 0.1508, 0.8263, 0.6161], ["Ga", 0.9891, 0.9924, 0.6127], ["Ga", 0.1657, 0.3373, 0.6147], ["Ga", 0.3336, 0.6694, 0.612], ["Ga", 0.3274, 0.1653, 0.6175], ["Ga", 0.5002, 0.5002, 0.6118], ["Ga", 0.6709, 0.8401, 0.6159], ["Ga", 0.4954, 0.9995, 0.612], ["Ga", 0.6648, 0.3311, 0.6147], ["Ga", 0.8333, 0.6707, 0.6171], ["Ga", 0.8366, 0.1678, 0.615], ["N", 0.1659, 0.6685, 0.6008], ["N", 0.3238, 0.9972, 0.602], ["N", 0.1624, 0.1659, 0.6027], ["N", 0.3325, 0.5002, 0.5998], ["N", 0.5012, 0.8359, 0.5997], ["N", 0.4949, 0.3288, 0.6007], ["N", 0.6665, 0.6707, 0.6015], ["N", 0.8289, 0.0025, 0.5986], ["N", 0.6669, 0.1667, 0.6012], ["N", 0.8278, 0.4987, 0.6003], ["N", 0.9948, 0.8293, 0.5983], ["N", 0.0007, 0.3333, 0.5998], ["Ga", 0.166, 0.6675, 0.5579], ["Ga", 0.3304, 0.9992, 0.5584], ["Ga", 0.1664, 0.1665, 0.5585], ["Ga", 0.3329, 0.4997, 0.5571], ["Ga", 0.5013, 0.8339, 0.5573], ["Ga", 0.4993, 0.3318, 0.5578], ["Ga", 0.6686, 0.6687, 0.5583], ["Ga", 0.8323, 0.0002, 0.5571], ["Ga", 0.668, 0.1675, 0.5579], ["Ga", 0.8325, 0.5003, 0.5581], ["Ga", 0.9991, 0.8319, 0.557], ["Ga", 0.9999, 0.3332, 0.5576], ["N", 0.0, 0.5, 0.5436], ["N", 0.1667, 0.8333, 0.5436], ["N", 0.0, 0.0, 0.5436], ["N", 0.1667, 0.3333, 0.5436], ["N", 0.3333, 0.6667, 0.5436], ["N", 0.3333, 0.1667, 0.5436], ["N", 0.5, 0.5, 0.5436], ["N", 0.6667, 0.8333, 0.5436], ["N", 0.5, 0.0, 0.5436], ["N", 0.6667, 0.3333, 0.5436], ["N", 0.8333, 0.6667, 0.5436], ["N", 0.8333, 0.1667, 0.5436], ["Ga", 0.0, 0.5, 0.5007], ["Ga", 0.1667, 0.8333, 0.5007], ["Ga", 0.0, 0.0, 0.5007], ["Ga", 0.1667, 0.3333, 0.5007], ["Ga", 0.3333, 0.6667, 0.5007], ["Ga", 0.3333, 0.1667, 0.5007], ["Ga", 0.5, 0.5, 0.5007], ["Ga", 0.6667, 0.8333, 0.5007], ["Ga", 0.5, 0.0, 0.5007], ["Ga", 0.6667, 0.3333, 0.5007], ["Ga", 0.8333, 0.6667, 0.5007], ["Ga", 0.8333, 0.1667, 0.5007], ["N", 0.1667, 0.6667, 0.4867], ["N", 0.3333, 1.0, 0.4867], ["N", 0.1667, 0.1667, 0.4867], ["N", 0.3333, 0.5, 0.4867], ["N", 0.5, 0.8333, 0.4867], ["N", 0.5, 0.3333, 0.4867], ["N", 0.6667, 0.6667, 0.4867], ["N", 0.8333, 1.0, 0.4867], ["N", 0.6667, 0.1667, 0.4867], ["N", 0.8333, 0.5, 0.4867], ["N", 0.0, 0.8333, 0.4867], ["N", 1.0, 0.3333, 0.4867], ["Ga", 0.1667, 0.6667, 0.4438], ["Ga", 0.3333, 1.0, 0.4438], ["Ga", 0.1667, 0.1667, 0.4438], ["Ga", 0.3333, 0.5, 0.4438], ["Ga", 0.5, 0.8333, 0.4438], ["Ga", 0.5, 0.3333, 0.4438], ["Ga", 0.6667, 0.6667, 0.4438], ["Ga", 0.8333, 1.0, 0.4438], ["Ga", 0.6667, 0.1667, 0.4438], ["Ga", 0.8333, 0.5, 0.4438], ["Ga", 0.0, 0.8333, 0.4438], ["Ga", 1.0, 0.3333, 0.4438], ["N", 0.0, 0.5, 0.4298], ["N", 0.1667, 0.8333, 0.4298], ["N", 0.0, 0.0, 0.4298], ["N", 0.1667, 0.3333, 0.4298], ["N", 0.3333, 0.6667, 0.4298], ["N", 0.3333, 0.1667, 0.4298], ["N", 0.5, 0.5, 0.4298], ["N", 0.6667, 0.8333, 0.4298], ["N", 0.5, 0.0, 0.4298], ["N", 0.6667, 0.3333, 0.4298], ["N", 0.8333, 0.6667, 0.4298], ["N", 0.8333, 0.1667, 0.4298], ["Ga", 0.0, 0.5, 0.3869], ["Ga", 0.1667, 0.8333, 0.3869], ["Ga", 0.0, 0.0, 0.3869], ["Ga", 0.1667, 0.3333, 0.3869], ["Ga", 0.3333, 0.6667, 0.3869], ["Ga", 0.3333, 0.1667, 0.3869], ["Ga", 0.5, 0.5, 0.3869], ["Ga", 0.6667, 0.8333, 0.3869], ["Ga", 0.5, 0.0, 0.3869], ["Ga", 0.6667, 0.3333, 0.3869], ["Ga", 0.8333, 0.6667, 0.3869], ["Ga", 0.8333, 0.1667, 0.3869], ["N", 0.1667, 0.6667, 0.3729], ["N", 0.3333, 1.0, 0.3729], ["N", 0.1667, 0.1667, 0.3729], ["N", 0.3333, 0.5, 0.3729], ["N", 0.5, 0.8333, 0.3729], ["N", 0.5, 0.3333, 0.3729], ["N", 0.6667, 0.6667, 0.3729], ["N", 0.8333, 1.0, 0.3729], ["N", 0.6667, 0.1667, 0.3729], ["N", 0.8333, 0.5, 0.3729], ["N", 0.0, 0.8333, 0.3729], ["N", 1.0, 0.3333, 0.3729], ["H", 0.3333, 1.0, 0.3506], ["H", 0.1667, 0.1667, 0.3506], ["H", 0.3333, 0.5, 0.3506], ["H", 0.5, 0.8333, 0.3506], ["H", 0.6667, 0.6667, 0.3506], ["H", 0.6667, 0.1667, 0.3506], ["H", 0.8333, 0.5, 0.3506], ["H", 0.0, 0.8333, 0.3506], ["H", 1.0, 0.3333, 0.3506], ["Ga", 0.0032, 0.4969, 0.0013], ["Ga", 0.1669, 0.8344, 0.0002], ["Ga", 0.0044, 0.004, 0.9996], ["Ga", 0.1699, 0.3321, 0.0028], ["Ga", 0.3389, 0.6656, 0.9996], ["Ga", 0.3329, 0.1617, 0.0006], ["Ga", 0.5065, 0.5006, 0.9999], ["Ga", 0.6701, 0.834, 0.9996], ["Ga", 0.503, 0.0005, 0.0004], ["Ga", 0.6681, 0.3366, 0.9992], ["Ga", 0.8391, 0.6741, 0.9989], ["Ga", 0.8308, 0.1638, 0.9995], ["N", 0.1704, 0.6664, 0.0127], ["N", 0.3352, 0.998, 0.0145], ["N", 0.1709, 0.1665, 0.015], ["N", 0.3391, 0.5006, 0.0147], ["N", 0.5011, 0.8328, 0.014], ["N", 0.5003, 0.3311, 0.0131], ["N", 0.671, 0.6672, 0.0144], ["N", 0.8359, 0.0021, 0.0139], ["N", 0.6678, 0.17, 0.0141], ["N", 0.8376, 0.5035, 0.013], ["N", 0.005, 0.8384, 0.0148], ["N", 0.9993, 0.3284, 0.0148], ["Ga", 0.1677, 0.6671, 0.0565], ["Ga", 0.3336, 0.9996, 0.057], ["Ga", 0.1668, 0.1659, 0.0573], ["Ga", 0.3349, 0.5007, 0.0571], ["Ga", 0.5002, 0.8332, 0.0567], ["Ga", 0.5001, 0.3332, 0.0565], ["Ga", 0.6677, 0.6671, 0.0567], ["Ga", 0.8337, 0.0004, 0.0566], ["Ga", 0.6669, 0.1673, 0.0567], ["Ga", 0.8337, 0.5011, 0.0563], ["Ga", 0.0004, 0.8341, 0.0569], ["Ga", 0.9991, 0.3318, 0.0572], ["N", 0.0, 0.5, 0.0709], ["N", 0.1667, 0.8333, 0.0709], ["N", 0.0, 0.0, 0.0709], ["N", 0.1667, 0.3333, 0.0709], ["N", 0.3333, 0.6667, 0.0709], ["N", 0.3333, 0.1667, 0.0709], ["N", 0.5, 0.5, 0.0709], ["N", 0.6667, 0.8333, 0.0709], ["N", 0.5, 0.0, 0.0709], ["N", 0.6667, 0.3333, 0.0709], ["N", 0.8333, 0.6667, 0.0709], ["N", 0.8333, 0.1667, 0.0709], ["Ga", 0.0, 0.5, 0.1138], ["Ga", 0.1667, 0.8333, 0.1138], ["Ga", 0.0, 0.0, 0.1138], ["Ga", 0.1667, 0.3333, 0.1138], ["Ga", 0.3333, 0.6667, 0.1138], ["Ga", 0.3333, 0.1667, 0.1138], ["Ga", 0.5, 0.5, 0.1138], ["Ga", 0.6667, 0.8333, 0.1138], ["Ga", 0.5, 0.0, 0.1138], ["Ga", 0.6667, 0.3333, 0.1138], ["Ga", 0.8333, 0.6667, 0.1138], ["Ga", 0.8333, 0.1667, 0.1138], ["N", 0.1667, 0.6667, 0.1278], ["N", 0.3333, 1.0, 0.1278], ["N", 0.1667, 0.1667, 0.1278], ["N", 0.3333, 0.5, 0.1278], ["N", 0.5, 0.8333, 0.1278], ["N", 0.5, 0.3333, 0.1278], ["N", 0.6667, 0.6667, 0.1278], ["N", 0.8333, 1.0, 0.1278], ["N", 0.6667, 0.1667, 0.1278], ["N", 0.8333, 0.5, 0.1278], ["N", 0.0, 0.8333, 0.1278], ["N", 1.0, 0.3333, 0.1278], ["Ga", 0.1667, 0.6667, 0.1706], ["Ga", 0.3333, 1.0, 0.1706], ["Ga", 0.1667, 0.1667, 0.1706], ["Ga", 0.3333, 0.5, 0.1706], ["Ga", 0.5, 0.8333, 0.1706], ["Ga", 0.5, 0.3333, 0.1706], ["Ga", 0.6667, 0.6667, 0.1706], ["Ga", 0.8333, 1.0, 0.1706], ["Ga", 0.6667, 0.1667, 0.1706], ["Ga", 0.8333, 0.5, 0.1706], ["Ga", 0.0, 0.8333, 0.1706], ["Ga", 1.0, 0.3333, 0.1706], ["N", 0.0, 0.5, 0.1846], ["N", 0.1667, 0.8333, 0.1846], ["N", 0.0, 0.0, 0.1846], ["N", 0.1667, 0.3333, 0.1846], ["N", 0.3333, 0.6667, 0.1846], ["N", 0.3333, 0.1667, 0.1846], ["N", 0.5, 0.5, 0.1846], ["N", 0.6667, 0.8333, 0.1846], ["N", 0.5, 0.0, 0.1846], ["N", 0.6667, 0.3333, 0.1846], ["N", 0.8333, 0.6667, 0.1846], ["N", 0.8333, 0.1667, 0.1846], ["Ga", 0.0, 0.5, 0.2275], ["Ga", 0.1667, 0.8333, 0.2275], ["Ga", 0.0, 0.0, 0.2275], ["Ga", 0.1667, 0.3333, 0.2275], ["Ga", 0.3333, 0.6667, 0.2275], ["Ga", 0.3333, 0.1667, 0.2275], ["Ga", 0.5, 0.5, 0.2275], ["Ga", 0.6667, 0.8333, 0.2275], ["Ga", 0.5, 0.0, 0.2275], ["Ga", 0.6667, 0.3333, 0.2275], ["Ga", 0.8333, 0.6667, 0.2275], ["Ga", 0.8333, 0.1667, 0.2275], ["N", 0.1667, 0.6667, 0.2415], ["N", 0.3333, 1.0, 0.2415], ["N", 0.1667, 0.1667, 0.2415], ["N", 0.3333, 0.5, 0.2415], ["N", 0.5, 0.8333, 0.2415], ["N", 0.5, 0.3333, 0.2415], ["N", 0.6667, 0.6667, 0.2415], ["N", 0.8333, 1.0, 0.2415], ["N", 0.6667, 0.1667, 0.2415], ["N", 0.8333, 0.5, 0.2415], ["N", 0.0, 0.8333, 0.2415], ["N", 1.0, 0.3333, 0.2415], ["H", 0.3333, 1.0, 0.2639], ["H", 0.1667, 0.1667, 0.2639], ["H", 0.3333, 0.5, 0.2639], ["H", 0.5, 0.8333, 0.2639], ["H", 0.6667, 0.6667, 0.2639], ["H", 0.6667, 0.1667, 0.2639], ["H", 0.8333, 0.5, 0.2639], ["H", 0.0, 0.8333, 0.2639], ["H", 1.0, 0.3333, 0.2639], ["O", 0.515, 0.8171, 0.8594], ["Al", 0.0298, 0.5072, 0.7171], ["Al", 0.0333, 0.2588, 0.6755], ["N", 0.0512, 0.1044, 0.68], ["O", 0.8487, 0.8506, 0.6985], ["Al", 0.3891, 0.8533, 0.7699], ["Al", 0.932, 0.7164, 0.8181], ["Al", 0.4134, 0.1298, 0.8849], ["O", 0.4608, 0.4635, 0.8641], ["O", 0.8793, 0.5182, 0.704], ["O", 0.1199, 0.0647, 0.7617], ["O", 0.7352, 0.115, 0.8195], ["N", 0.9906, 0.7538, 0.8553], ["Al", 0.635, 0.4683, 0.668], ["O", 0.9533, 0.8497, 0.9137], ["Al", 0.3391, 0.9901, 0.945], ["O", 0.322, 0.2832, 0.807], ["Al", 0.9196, 0.8412, 0.875], ["Al", 0.2623, 0.2515, 0.7608], ["O", 0.7319, 0.7592, 0.8706], ["O", 0.9653, 0.3605, 0.8131], ["N", 0.5542, 0.0106, 0.7628], ["Al", 0.4955, 0.8498, 0.6681], ["O", 0.5662, 0.2681, 0.8126], ["Al", 0.8582, 0.896, 0.9397], ["Al", 0.7788, 0.8902, 0.7283], ["O", 0.7875, 0.1645, 0.9586], ["O", 0.8543, 0.1984, 0.7625], ["O", 0.0248, 0.5201, 0.8622], ["Al", 0.9579, 0.1048, 0.8912], ["O", 0.433, 0.0633, 0.7066], ["O", 0.1807, 0.3333, 0.9624], ["Al", 0.3548, 0.4227, 0.8323], ["O", 0.3718, 0.331, 0.9215], ["O", 0.1545, 0.4525, 0.9085], ["Al", 0.465, 0.7067, 0.7267], ["O", 0.5379, 0.5171, 0.9592], ["O", 0.4315, 0.8168, 0.704], ["O", 0.6272, 0.739, 0.7409], ["Al", 0.6608, 0.4534, 0.7957], ["O", 0.1927, 0.384, 0.6561], ["Al", 0.086, 0.6932, 0.8764], ["Al", 0.4685, 0.7594, 0.8228], ["Al", 0.7319, 0.4257, 0.7258], ["O", 0.9738, 0.7687, 0.7537], ["O", 0.8255, 0.5311, 0.8143], ["O", 0.4125, 0.4431, 0.7584], ["O", 0.3696, 0.6805, 0.7591], ["O", 0.8986, 0.8985, 0.646], ["O", 0.0596, 0.6671, 0.9135], ["O", 0.8722, 0.8198, 0.8021], ["Al", 0.5157, 0.1263, 0.7415], ["O", 0.6591, 0.8799, 0.6561], ["O", 0.5976, 0.4426, 0.7055], ["O", 0.6142, 0.3022, 0.6558], ["O", 0.9347, 0.2282, 0.8695], ["O", 0.1209, 0.1944, 0.9091], ["O", 0.3395, 0.98, 0.907], ["O", 0.3413, 0.6244, 0.9586], ["Al", 0.9229, 0.1956, 0.8299], ["O", 0.2023, 0.3195, 0.8538], ["Al", 0.7062, 0.0296, 0.7823], ["O", 0.8759, 0.7268, 0.9605], ["N", 0.1565, 0.9428, 0.703], ["Al", 0.7168, 0.3714, 0.8909], ["O", 0.5547, 0.2516, 0.9067], ["O", 0.407, 0.5522, 0.7043], ["O", 0.4009, 0.1754, 0.7623], ["O", 0.3346, 0.1539, 0.6592], ["Al", 0.1525, 0.1347, 0.84], ["O", 0.1388, 0.6674, 0.6974], ["O", 0.686, 0.3616, 0.9579], ["O", 0.8525, 0.3617, 0.9094], ["O", 0.065, 0.7882, 0.6537], ["O", 0.6804, 0.5055, 0.9034], ["Al", 0.448, 0.4308, 0.7222], ["Al", 0.6063, 0.5899, 0.8829], ["Al", 0.9045, 0.4532, 0.8333], ["Al", 0.2653, 0.8499, 0.7098], ["O", 0.4805, 0.9915, 0.6533], ["O", 0.2561, 0.0206, 0.8196], ["Al", 0.3885, 0.1684, 0.8008], ["Al", 0.9792, 0.6171, 0.6719], ["O", 0.6876, 0.2465, 0.7227], ["Al", 0.5516, 0.3893, 0.9325], ["O", 0.1759, 0.8503, 0.9592], ["O", 0.3639, 0.5701, 0.814], ["O", 0.493, 0.9991, 0.96], ["N", 0.0332, 0.5145, 0.7562], ["Al", 0.0067, 0.3937, 0.8876], ["O", 0.3801, 0.6804, 0.652], ["O", 0.54, 0.9129, 0.9089], ["O", 0.0069, 0.4573, 0.9611], ["O", 0.6174, 0.5831, 0.8005], ["O", 0.9907, 0.4879, 0.6526], ["O", 0.8742, 0.1596, 0.654], ["O", 0.366, 0.8302, 0.8089], ["Al", 0.2183, 0.1278, 0.692], ["O", 0.6162, 0.841, 0.8001], ["O", 0.7746, 0.0306, 0.7086], ["O", 0.2994, 0.1719, 0.8687], ["Al", 0.1738, 0.4776, 0.9451], ["Al", 0.4274, 0.8997, 0.8796], ["O", 0.3112, 0.1338, 0.9594], ["Al", 0.8169, 0.1942, 0.7246], ["O", 0.9806, 0.326, 0.7062], ["Al", 0.5187, 0.6625, 0.9456], ["O", 0.2591, 0.8009, 0.8623], ["O", 0.7993, 0.5971, 0.6554], ["Al", 0.2298, 0.85, 0.8259], ["N", 0.0171, 0.1221, 0.8139], ["Al", 0.3223, 0.5185, 0.7759], ["Al", 0.6621, 0.9911, 0.9385], ["O", 0.0146, 0.0339, 0.9596], ["Al", 0.0727, 0.6905, 0.7652], ["O", 0.4951, 0.4922, 0.6534], ["Al", 0.8317, 0.3372, 0.9469], ["O", 0.5433, 0.6681, 0.9081], ["Al", 0.9722, 0.9947, 0.7866], ["O", 0.0078, 0.0186, 0.8658], ["O", 0.5002, 0.0701, 0.8602], ["O", 0.0882, 0.726, 0.8041], ["Al", 0.8399, 0.9898, 0.6729], ["O", 0.6881, 0.4338, 0.7604], ["Al", 0.006, 0.8993, 0.6778], ["Al", 0.6317, 0.1805, 0.8349], ["N", 0.6678, 0.8371, 0.9587], ["Al", 0.1963, 0.1984, 0.9428], ["Al", 0.6984, 0.7519, 0.7851], ["Al", 0.6394, 0.8426, 0.8891], ["O", 0.1664, 0.3557, 0.77], ["Al", 0.4797, 0.1355, 0.6718], ["Al", 0.1235, 0.9225, 0.7428], ["N", 0.2421, 0.8459, 0.7504], ["O", 0.2991, 0.2637, 0.7183], ["Al", 0.0174, 0.7627, 0.9361], ["N", 0.7989, 0.9841, 0.9113], ["Al", 0.3594, 0.5233, 0.667], ["Al", 0.0051, 0.3574, 0.7745], ["O", 0.7497, 0.3345, 0.8552], ["O", 0.8178, 0.9496, 0.7652], ["Al", 0.2848, 0.3107, 0.887]]}, "definitions": "The barrier for holes is the channel's valence edge less the insulator's, and that for electrons is the insulator's conduction edge less the channel's. By our own rule, the glass's valence edge passes over one filled level for every 20 anions, which in oxides usually puts it 0.2 to 0.7 eV under the highest, and with nitrogen can put it further. Its conduction edge passes over up to as many empty levels that are spread over fewer than ten atoms.", "run_times": ["r²SCAN and HSE06 on the channel's crystal (4 atoms): 11 s on 16 vCPUs (Intel Xeon).", "melt, quench and vibrations of the glass with PET-MAD, 6 runs (124 atoms): 1,336 to 3,092 s each on 4 vCPUs (AMD EPYC, Intel Xeon).", "r²SCAN relaxation of the glass in the DFT code, 6 runs (124 atoms): 96 to 401 s each on 16 vCPUs (AMD EPYC, Intel Xeon).", "levels of the glass in the DFT code, once with HSE06 and twice with dielectric-dependent PBE0, 6 runs (124 atoms): 102 to 258 s each on 16 vCPUs (AMD EPYC, Intel Xeon).", "melt and quench of the insulator on the channel with PET-MAD, 10 runs (310 atoms): 730 to 1,900 s each on 16 vCPUs (AMD EPYC, Intel Xeon).", "r²SCAN relaxation of the stack in the DFT code, 10 runs (400 atoms): 279 to 540 s each on 16 vCPUs (AMD EPYC, Intel Xeon)."]}